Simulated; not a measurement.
{"formula": "C6H6ClN3O2", "space_group": "Pc", "property": "relaxed structure and formation energy", "method": {"name": "r²SCAN+rVV10", "program": "dft", "known_error": "On molecular and organic crystals with hydrogen in our tests, none with a Hubbard U, it put 14 formation energies 0.1 eV per atom below their measured enthalpies, and made volumes 5% too small, on average. Its competing phases and elements may have used any of our builds. Put on one zero, their energies agreed within 0.13 meV per atom in nine of ten, but about one magnetic run in fifty ended in another state."}, "notes": ["The hull is built from a list of measured and predicted phases of these elements, in the same method. Most of those were relaxed by a learned potential and then loosely by DFT, which in a few left the potential's cell as it was.", "The formation energy leaves out zero-point energy, which matters with so much hydrogen, and in our tests those of compounds rich in N–H bonds lay 0.06 to 0.19 eV per atom below their measured enthalpies.", "The cohesive energy is relative to free atoms, and not to free molecules.", "An organic compound can lie far above the hull and still keep, since its bonds change only over high barriers.", "The groups are judged by their atoms' distances, and leave out bonds to metals.", "A label such as C1 counts that element's sites, in the structure's order.", "The formation energy is relative to graphite, H₂ molecules, O₂ molecules, N₂ molecules and Cl₂ molecules.", "Our list of phases has no other structure of this formula, so none was compared.", "In a crystal of molecules, the gap in r²SCAN+rVV10 was typically 35 to 45% narrower than by G₀W₀ in our tests."], "values": {"formation_energy_eV_per_atom": -0.305, "energy_above_hull_meV_per_atom": 247, "cohesive_energy_eV_per_atom": 4.84, "band_gap_eV": 3.31, "gap_is_direct": true, "least_direct_gap_eV": 3.31, "density_g_per_cm3": 1.75, "volume_Å3_per_atom": 9.91, "magnetic_order": "none", "covalent_groups_of_non_metals_per_formula_unit": {"C6H6ClN3O2": 1}, "dimensions_of_bonding": 0, "is_polar": true, "nearest_neighbours_Å": {"H–N": 1.01, "C–H": 1.08, "C–O": 1.22, "C–N": 1.31, "C–C": 1.38, "C–Cl": 1.74}, "neighbours": {"C1": "3 H at 1.09 Å and 1 O at 1.44 Å", "C2": "1 H at 1.08 Å, 1 N at 1.34 Å and 1 C at 1.38 Å (N–C–C 123°)", "C3": "2 O at 1.22 and 1.33 Å and 1 C at 1.46 Å", "C4": "3 C (1 at 1.38, 1 at 1.43 and 1 at 1.46 Å)", "C5": "2 N at 1.31 and 1.33 Å (129° apart) and 1 Cl at 1.74 Å", "C6": "2 N at 1.33 and 1.36 Å and 1 C at 1.43 Å", "H1, H2, H4 and H6": "1 C at 1.08 to 1.09 Å", "H3": "1 N at 1.01 Å, facing 1 O at 1.97 Å (N–H···O 131°)", "H5": "1 N at 1.03 Å, facing 1 N at 1.90 Å (N–H···N 171°)", "O1": "2 C at 1.33 and 1.44 Å (116° apart)", "O2": "1 C at 1.22 Å", "N1 and N2": "2 C at 1.31 to 1.36 Å (114 to 117° apart)", "N3": "2 H at 1.01 and 1.03 Å (123° apart) and 1 C at 1.33 Å", "Cl": "1 C at 1.74 Å"}, "lowest_mixture_of_other_formulas": [{"formula": "C3H3O3N3", "space_group": "C2/c", "share_of_atoms": 0.444, "formation_energy_eV_per_atom": -0.711, "structure_is_from": "the Materials Project"}, {"formula": "NH4Cl", "space_group": "P-43m", "share_of_atoms": 0.333, "formation_energy_eV_per_atom": -0.706, "structure_is_from": "the Materials Project"}, {"formula": "C", "share_of_atoms": 0.222}], "energy_above_that_mixture_meV_per_atom": 247}, "measured": ["Measured at an unlisted temperature: a = 3.911 Å, b = 10.136 Å, c = 9.848 Å and β = 98.71° (Wu, Acta Crystallographica E, 2014; COD 2239775). The relaxed volume is 7.5% smaller. In the measured cell, the relaxed fractional coordinates put every atom but H within 0.10 Å of its measured place, and every H within 0.27 Å. A measured place of H is often rough, above all where it was found with X-rays, which hardly see H and put it too near the atom that it is bonded to.", "Measured: volume 10.72 Å³/atom (293 K, diffraction)."], "structure": {"cell": {"a": 3.722, "b": 9.926, "c": 9.722, "beta": 96.65}, "sites": [["C", "2a", 0, 0.0138, 0], ["C", "2a", 0.1499, 0.4195, 0.0787], ["C", "2a", 0.2744, 0.1814, 0.1472], ["C", "2a", 0.3188, 0.3265, 0.1706], ["C", "2a", 0.3839, 0.4107, 0.7124], ["C", "2a", 0.531, 0.3788, 0.2903], ["H", "2a", -0.0185, 0.3872, -0.014], ["H", "2a", 0.2569, 0.0351, 0.4893], ["H", "2a", 0.6874, 0.2007, 0.3717], ["H", "2a", 0.828, 0.0128, 0.9017], ["H", "2a", 0.8706, 0.3441, 0.4674], ["H", "2a", 0.8711, 0.0358, 0.5816], ["O", "2a", 0.0544, 0.154, 0.0324], ["O", "2a", 0.419, 0.0939, 0.2233], ["N", "2a", 0.1762, 0.4472, 0.5979], ["N", "2a", 0.5603, 0.486, 0.808], ["N", "2a", 0.7064, 0.3012, 0.3868], ["Cl", "2a", 0.425, 0.2379, 0.737]], "relaxed_in": "r²SCAN+rVV10", "before_relaxation": {"source": "a measured one from the Crystallography Open Database", "space_group": "Pc", "cell": {"a": 3.911, "b": 10.136, "c": 9.848, "beta": 98.71}, "sites": [["C", "2a", 0, 0.0211, 0], ["C", "2a", 0.1602, 0.4196, 0.0774], ["C", "2a", 0.2831, 0.1861, 0.1463], ["C", "2a", 0.326, 0.3285, 0.1663], ["C", "2a", 0.3989, 0.4149, 0.7068], ["C", "2a", 0.5445, 0.3814, 0.2835], ["H", "2a", 0.0163, 0.3882, 0.0003], ["H", "2a", 0.2144, 0.0215, 0.4899], ["H", "2a", 0.7118, 0.2207, 0.3725], ["H", "2a", 0.8414, 0.0129, 0.916], ["H", "2a", 0.8562, 0.3406, 0.4478], ["H", "2a", 0.9035, 0.0199, 0.5734], ["O", "2a", 0.0629, 0.1579, 0.0308], ["O", "2a", 0.4216, 0.1012, 0.2217], ["N", "2a", 0.1885, 0.4515, 0.5924], ["N", "2a", 0.579, 0.4896, 0.8008], ["N", "2a", 0.7257, 0.3051, 0.3793], ["Cl", "2a", 0.445, 0.2468, 0.7309]]}}, "notes_on_the_results": {"notes": ["DFT reaches this structure both by itself and after a learned potential has taken the relaxation's first steps. No distortion of lower symmetry was looked for, except any that an order of spins or orbitals brings, so the crystal may be unstable against one.", "Its volume ends 8% smaller than in the measured structure from which it began. The calculation leaves out thermal and zero-point expansion.", "The strongest bonds, judged by their lengths, form separate C₆H₆O₂N₃Cl groups, and the shortest contact between those is H–N at 1.90 Å. Between atoms other than H it is N–N at 2.92 Å.", "The relaxed crystal is itself among the listed phases, and the Materials Project or the COD lists a sample in its space group.", "No moments survive from a start with parallel spins.", "The band gap is direct, at the zone-boundary point k = (0.5, 0.5, 0). Here k is in the reciprocal axes of the conventional cell."]}, "run_times": {"relaxation_and_ground_state": ["The learned potential PET-MAD, first guess at the structure, which DFT may not use (36 atoms): 20 s on 4 vCPUs (Intel Xeon).", "r²SCAN+rVV10 single point, 2 runs (36 atoms, 24 k-points, spin-polarised): 11 to 13 s each on 16 vCPUs (AMD EPYC).", "r²SCAN+rVV10 relaxation, 4 runs (36 atoms): from 10 s (36 k-points, 2 steps) to 34 s (24 k-points, 15 steps) on 16 vCPUs (AMD EPYC), summing to 84 s.", "r²SCAN+rVV10 single point with band energies, 2 runs (36 atoms, 36 k-points): 11 s (bands at 22 k-points) and 21 s (bands at 92 k-points) on 16 vCPUs (AMD EPYC).", "Together these used 39 vCPU-minutes."]}}